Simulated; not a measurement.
{"formula": "Sc3As2", "space_group": "Pnma", "property": "electric field gradients and quadrupole couplings", "method": {"name": "r²SCAN", "program": "dft", "known_error": "In our tests on 74 crystals, none a known magnet or with a U, 83 quadrupole couplings lay typically 10% from the measured ones, but small ones can be far off, and in four salts with nearly degenerate d orbitals Fe's Mössbauer splittings were mostly 1.6 to 3 times too large."}, "notes": ["The gradients are for atoms at rest. Vzz is the tensor's principal value of largest size. A coupling is the size of eQVzz/h, for the isotope's tabulated quadrupole moment Q (Stone, IAEA, INDC(NDS)-0833, 2021). A site's number counts its element's sites in the structure's order.", "The gradients are those of the magnetic state, whose order, uneven filling of the orbitals or slight distortion can give a site a gradient or an asymmetry that the structure's symmetry forbids. Where it makes a site's atoms differ, the largest is given. An NQR line leaves out the hyperfine field of that order, which would split it.", "The remaining notes are on the crystal's structure and ground state.", "A real form can lie above another if it is made at high pressure or temperature. DFT can also misrank two forms, as r²SCAN puts rutile above anatase, and hcp Co above bcc."], "caution": "Some of these results are doubtful; see the notes after them.", "values": {"sites": {"Sc1": {"Vzz_1e21_V_per_m2": -0.51, "asymmetry": 0.28, "isotope": "45Sc", "quadrupole_coupling_size_MHz": 2.71, "highest_NQR_line_MHz": 0.576}, "Sc2": {"Vzz_1e21_V_per_m2": 1.73, "asymmetry": 0.11, "isotope": "45Sc", "quadrupole_coupling_size_MHz": 9.19, "highest_NQR_line_MHz": 1.97}, "Sc3": {"Vzz_1e21_V_per_m2": -1.2, "asymmetry": 0.78, "isotope": "45Sc", "quadrupole_coupling_size_MHz": 6.4, "highest_NQR_line_MHz": 1.28}, "As1": {"Vzz_1e21_V_per_m2": 5.61, "asymmetry": 0.04, "Vzz_axis": "at 47° to its shortest bond (to Sc)", "isotope": "75As", "quadrupole_coupling_size_MHz": 42.2, "highest_NQR_line_MHz": 21.1}, "As2": {"Vzz_1e21_V_per_m2": 2.22, "asymmetry": 0.58, "Vzz_axis": "at 90° to its shortest bond (to Sc)", "isotope": "75As", "quadrupole_coupling_size_MHz": 16.7, "highest_NQR_line_MHz": 8.81}}}, "structure": {"cell": {"a": 10.419, "b": 3.827, "c": 10.317}, "sites": [["Sc", "4c", 0.0474, 0.25, 0.1333], ["Sc", "4c", 0.2243, 0.25, 0.7972], ["Sc", "4c", 0.3715, 0.25, 0.0635], ["As", "4c", 0.3134, 0.25, 0.4962], ["As", "4c", 0.4864, 0.25, 0.8219]], "relaxed_in": "r²SCAN", "starting_structure": "a measured one from the Crystallography Open Database"}, "ground_state": {"method": "r²SCAN", "program": "dft", "energy_above_hull_meV_per_atom": 9, "magnetic_order": "ferromagnetic", "kind_of_order_is_decided_in_this_method": false}, "notes_on_the_results": {"notes": ["By Löwdin's projections, As1's p orbital along the axis of Vzz holds 1.36 electrons, and the two across it 1.40 each on average; As2's p orbital along the axis of Vzz holds 1.40 electrons, and the two across it 1.40 each on average. These counts move charge from anions to cations, so they compare only between sites with like neighbours, and to about 0.03 electron. In our tests an imbalance of under 0.2 electron followed the gradient poorly.", "At Sc1, Sc2 and Sc3, a coarser mesh of k-points may change the gradient by up to a quarter, or by 0.04 × 10²¹ V/m² where it is small.", "The remaining notes are on the crystal's structure and ground state.", "The crystal lies 9 meV per atom above another structure of this formula, one from the Materials Project in space group Pnma too but with its atoms arranged differently.", "The magnetic order is undecided, since the lowest states are too close to rank with confidence. DFT often gives a metal weak moments that the real one lacks, so this one's may not be real."]}, "run_times": {"this_property": ["r²SCAN single point with electric field gradients, 2 runs (20 atoms, spin-polarised): 71 s (224 k-points) and 2.5 min (450 k-points) on 16 vCPUs (AMD EPYC).", "r²SCAN single point (20 atoms, 240 k-points, spin-polarised): 93 s on 16 vCPUs (AMD EPYC).", "Together these used 84 vCPU-minutes."]}}